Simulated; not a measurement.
{"formula": "SrAlVO5", "space_group": "C2/c", "property": "orbital make-up of the electronic states", "method": {"name": "r²SCAN, with Löwdin's projections of the states", "program": "our DFT code", "known_error": "In our tests on 61 crystals, our DFT code and VASP agreed within 0.05 eV on a centre and 1 point on a share nine times in ten, but another choice of orbitals often changes a share by 10 to 60% of itself, and typically moves a centre by 0.1 eV, or by 0.3 for an early metal's d and 0.7 for a metal's p."}, "notes": ["Our DFT code projects the states on free atoms' orbitals, made orthogonal by Löwdin's method, and our own script averages over energy, so counts and shares are approximate.", "A shell's centre is the mean energy of the middle 80% of its filled states, over all its element's atoms, and its marks are the means around their 10% and 90% points. Its count includes its share of the bonds, so a formally empty shell has one too.", "What a shell has below the lowest energy that is counted, as in the 2s bands of N, O and F, is left out, so its count can be short.", "Energies are from the valence-band top, and states are counted down to −12 eV. A shell may have gaps between its marks, so its centre is a mean and needn't be a level. Weight in a distant band can pull a mark far out, and the centre too.", "The shares of the highest filled and the lowest empty state are means over any states that are degenerate with them. Those within 0.3 eV can differ, since a flatter band nearby can outweigh that state.", "The rest of the states lies in shells that aren't named, such as most elements' outer s, or in no orbital, as between the atoms. Most metals' empty p shells aren't projected on, so their neighbours' counts and shares take in part of that weight.", "The empty d shell of Sr is projected on for the shares, and not for the counts.", "The d shell of Sr is wide enough to take in part of the neighbours' states, so its weight in the filled states can be too high.", "The remaining notes are on the crystal's structure and ground state.", "In our tests on thirteen oxides of pentavalent V, the gap in r²SCAN was from 13% narrower than the measured one to 30% wider, and more often wider."], "values": {"filled_shells": {"Al 3p": {"electrons_per_atom": 0.7, "centre_eV": -3.98, "lower_mark_eV": -5.1, "upper_mark_eV": -1.2}, "V 3d": {"electrons_per_atom": 3.0, "centre_eV": -4.13, "lower_mark_eV": -5.2, "upper_mark_eV": -2.5}, "O 2p": {"electrons_per_atom": 5.0, "centre_eV": -2.82, "lower_mark_eV": -4.9, "upper_mark_eV": -0.5}}, "shares_within_0.3_eV_of_the_valence_band_top_percent": {"O 2p": 91, "V 3d": 3, "Sr 4d": 2, "Al 3p": 2, "the rest": 3}, "shares_within_0.3_eV_of_the_conduction_band_bottom_percent": {"V 3d": 71, "O 2p": 22, "Sr 4d": 1, "Al 3p": 1, "the rest": 4}, "shares_of_the_highest_filled_state_percent": {"O 2p": 94, "Sr 4d": 2, "Al 3p": 1, "the rest": 3}, "shares_of_the_lowest_empty_state_percent": {"V 3d": 74, "O 2p": 17, "the rest": 9}}, "structure": {"cell": {"a": 6.778, "b": 9.062, "c": 6.844, "beta": 111.2}, "sites": [["Sr", "4e", 0, 0.325, 0.25], ["Al", "4a", 0, 0, 0], ["V", "4e", 0, 0.6863, 0.25], ["O", "4e", 0, 0.0568, 0.25], ["O", "8f", 0.1007, 0.2011, 0.6068], ["O", "8f", 0.1877, 0.4262, 0.9165]], "relaxed_in": "r²SCAN", "starting_structure": "a calculated one from the Alexandria database"}, "ground_state": {"method": "r²SCAN", "program": "our DFT code", "energy_above_hull_meV_per_atom": 72, "magnetic_order": "none"}, "run_times": {"this_property": ["Our DFT code, r²SCAN single point with density of states, 2 runs (16 atoms, 100 k-points, 1,089-point k-mesh for the density of states): 27 to 29 s each on 16 vCPUs (AMD EPYC).", "Of these, the runs added for the analysis of the shells (methods run: r²SCAN) used 7.7 vCPU-minutes.", "Of these, the runs added for the analysis of the band edges (methods run: r²SCAN) used 7.2 vCPU-minutes.", "A calculation may also rest on runs that weren't added for it."]}}